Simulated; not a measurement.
{"formula": "V3OF11", "space_group": "P-1", "property": "Bader charges", "method": {"name": "r²SCAN+U+rVV10 (U = 1 eV on V), with Bader's analysis of the density", "program": "our DFT code", "known_error": "In our tests on over 100 crystals, our DFT code's and VASP's mean charges of an element differed by 0.01 e in the median, and by about 0.3 e at most, in perchlorates, where our DFT code's match a calculation with all the electrons."}, "notes": ["Sites are numbered by element in the order of the structure's list, and are given only where an element's atoms differ by 0.05 e or more.", "A Bader charge is not an oxidation state: in a salt it's usually smaller, and in an alloy it also counts how the atoms share the space.", "Our own script averages the atoms' charges, and gives any maximum of the density on a bond between two like atoms of a non-metal or metalloid to those atoms.", "The remaining notes are on the crystal's structure and ground state.", "In our tests on five chlorides and bromides, the gap in r²SCAN with a U was up to 1.5 eV too narrow. We have tested no fluoride, whose gap may be several eV too narrow.", "r²SCAN+U+rVV10 can choose the wrong magnetic order, or give one to a crystal that really has none.", "A U can give moments to a compound with one d electron that really has none, as it does the metal SrVO₃, and VO₂, whose ions really pair."], "caution": "The crystal's structure or ground state is in some doubt; see the notes after the results.", "values": {"mean_charges_e": {"V": 2.46, "O": -0.78, "F": -0.6}, "charges_of_unlike_sites_e": {"V1": 2.44, "V2": 2.44, "V3": 2.42, "V4": 2.51, "F1": -0.54, "F2": -0.54, "F3": -0.55, "F4": -0.67, "F5": -0.68, "F6": -0.66, "F7": -0.68, "F8": -0.66, "F9": -0.53, "F10": -0.54, "F11": -0.54}, "mean_basin_volumes_Å3": {"V": 6.5, "O": 13.5, "F": 13.6}}, "structure": {"cell": {"a": 4.958, "b": 5.349, "c": 13.878, "alpha": 81.51, "beta": 89.98, "gamma": 89.57}, "sites": [["V", "1a", 0, 0, 0], ["V", "1e", 0.5, 0.5, 0], ["V", "2i", 0.0217, 0.6932, 0.6689], ["V", "2i", 0.464, 0.7766, 0.3378], ["O", "2i", 0.299, 0.5201, 0.3671], ["F", "2i", 0.12, 0.0193, 0.8822], ["F", "2i", 0.1241, 0.3568, 0.2169], ["F", "2i", 0.1157, 0.6887, 0.5491], ["F", "2i", 0.1807, -0.0004, 0.3672], ["F", "2i", 0.1901, 0.6849, 0.0352], ["F", "2i", 0.2157, 0.3697, 0.702], ["F", "2i", 0.3097, 0.186, 0.0334], ["F", "2i", 0.3164, 0.8627, 0.7017], ["F", "2i", 0.378, 0.8632, 0.2165], ["F", "2i", 0.3806, 0.1832, 0.5534], ["F", "2i", 0.378, 0.5235, 0.8823]], "relaxed_in": "r²SCAN+U+rVV10 (U = 1 eV on V)", "starting_structure": "a calculated one from the Materials Project"}, "ground_state": {"method": "r²SCAN+U+rVV10", "program": "our DFT code", "energy_above_hull_meV_per_atom": 13, "magnetic_order": "ferrimagnetic", "kind_of_order_is_decided_in_this_method": false}, "notes_on_the_results": {"notes": ["The remaining notes are on the crystal's structure and ground state.", "Another structure of this formula, one from the Materials Project in space group Pc, lies 7 meV per atom below the crystal.", "The magnetic order is undecided, since the lowest states are too close to rank with confidence."]}, "run_times": {"this_property": ["Our DFT code, r²SCAN+U+rVV10 single point with Bader charges (30 atoms, 112 k-points, spin-polarised): 2.1 min on 16 vCPUs (Intel Xeon)."]}}